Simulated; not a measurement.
{"material": "amorphous Hf₀.₅Si₀.₅O₁.₇₁N₀.₁₉ on GaN", "family": "amorphous insulators on GaN and silicon carbide", "design": {"channel": "GaN", "host": "Hf", "guest": "Si", "share": 0.5, "nitrogen": 0.1}, "what": "one cell of amorphous Hf₀.₅Si₀.₅O₁.₇₁N₀.₁₉", "formula": "Hf19N8O64Si19", "method": "Quenched from the melt with the learned potential PET-MAD, which also gave the vibrations, and relaxed with its cell in r²SCAN (our DFT code). The gap with vibrations is from one snapshot, so its difference from the gap at rest is noisy. A gap is at Γ. It passes over one filled level for every 20 anions, and up to as many empty ones that are spread over fewer than ten atoms. The optical permittivity is from r²SCAN in VASP.", "check_against_measurements": {"summary": "Barriers for holes were compared with 18 photoemission values from three groups, mostly of simple oxides on GaN. A change of insulator within one group's values was 0.63 eV off, against 1.03 eV for predicting no change, but among the metal oxides alone it was hardly better than predicting no change. Barriers for electrons failed the same check (1.6 eV off, no better than no change), and oxynitrides, the interface's own dipole and the other properties are unchecked.", "properties": {"barrier for holes": {"bar": "missed, with an error in a change of 0.63 eV, where 0.5 was allowed and predicting no change gives 1.03", "least_change_taken_as_resolved": "0.65 eV"}}, "failed": {"barrier for electrons": "an error in a change of 1.63 eV, against a bar of 0.50 and 1.60 for predicting no change"}}, "known_limit": "Against 12 measured cases on GaN and SiC, ten of this method's conduction edges were within about 0.8 eV, as often high as low. MgO's was about 3 eV too low, and that of an oxide of Al and Ti 1.5 eV too high. So a change in the barrier for electrons between insulators was no better than predicting none.", "caveats": ["By our own rule, a cell is partly crystallised if its cations' strongest Bragg peak is over half a perfect crystal's. Glassy ones have 0.15 to 0.4 of it, and some lie between.", "The hybrid's gaps of these glasses can miss those of real films by about 2 eV either way. Silica's is 9.9 eV against a measured 8.9 (Afanas'ev and Stesmans, 2000), and MgO's barriers on GaN are 2.3 eV for holes and 0.1 for electrons, against a measured 1.2 and 2.8 (Supardan and colleagues, 2019)."], "quench_ps": 13.8, "partly_crystallised": false, "density_g_cm3": 5.474, "optical_permittivity_zz": 3.223, "gap_ev": {"r2scan": 4.269, "hse06": 5.18, "dielectric_dependent_pbe0": 6.444, "dielectric_dependent_pbe0_with_vibrations": 6.158}, "cations": {"Hf": {"anions_around": 5.789, "median_bond_angstrom": 2.094}, "Si": {"anions_around": 4.053, "median_bond_angstrom": 1.632}}, "largest_force_left_ev_angstrom": 0.043, "structure_from_learned_potential": {"lattice_angstrom": [[11.53, 0.0, 0.0], [0.0, 11.53, 0.0], [0.0, 0.0, 11.53]], "sites_fractional": [["Si", 0.735, 0.7764, 0.3539], ["O", 0.5849, 0.5201, 0.1488], ["O", 0.0591, 0.2505, 0.2824], ["Si", 0.8092, 0.3663, 0.9076], ["Hf", 0.5651, 0.2444, 0.8073], ["Si", 0.3771, 0.9564, 0.6776], ["O", 0.9678, 0.7997, 0.207], ["Si", 0.0344, 0.9333, 0.8788], ["Hf", 0.5111, 0.4007, 0.289], ["O", 0.7353, 0.4048, 0.0241], ["Hf", 0.5872, 0.5128, 0.7631], ["O", 0.123, 0.3376, 0.935], ["O", 0.4011, 0.7236, 0.2389], ["Hf", 0.86, 0.0929, 0.0153], ["Hf", 0.3698, 0.8178, 0.3855], ["Hf", 0.6968, 0.5471, 0.5073], ["O", 0.4245, 0.5248, 0.6254], ["O", 0.4113, 0.2384, 0.2891], ["Hf", 0.3448, 0.6718, 0.6925], ["O", 0.9119, 0.4123, 0.3239], ["O", 0.1036, 0.9609, 0.7595], ["O", 0.2579, 0.9444, 0.6018], ["N", 0.1989, 0.8579, 0.3636], ["Si", 0.8529, 0.7955, 0.1273], ["O", 0.1352, 0.4586, 0.2891], ["O", 0.8032, 0.9253, 0.0915], ["Hf", 0.0887, 0.4182, 0.7949], ["O", 0.6273, 0.4156, 0.6161], ["O", 0.8574, 0.7091, 0.0173], ["O", 0.101, 0.9596, 0.9995], ["O", 0.4783, 0.6419, 0.8023], ["O", 0.1068, 0.2849, 0.6913], ["N", 0.8947, 0.2558, 0.9446], ["O", 0.2768, 0.3494, 0.557], ["Si", 0.7097, 0.7794, 0.6974], ["Si", 0.625, 0.0202, 0.5965], ["O", 0.8419, 0.7416, 0.7244], ["O", 0.4578, 0.6692, 0.0299], ["O", 0.0549, 0.5958, 0.8124], ["O", 0.9979, 0.3913, 0.1125], ["Hf", 0.2243, 0.037, 0.3749], ["O", 0.5931, 0.8221, 0.067], ["O", 0.2463, 0.484, 0.7382], ["N", 0.399, 0.9938, 0.3794], ["Si", 0.2493, 0.4631, 0.2065], ["Si", 0.3952, 0.0662, 0.9063], ["O", 0.9132, 0.9965, 0.8836], ["O", 0.8182, 0.4134, 0.5249], ["O", 0.675, 0.0522, 0.2428], ["O", 0.0256, 0.7907, 0.8761], ["Hf", 0.8167, 0.0626, 0.3499], ["O", 0.3999, 0.8397, 0.7531], ["O", 0.0356, 0.8758, 0.5463], ["Hf", 0.3724, 0.2115, 0.1212], ["O", 0.6927, 0.1087, 0.9802], ["O", 0.4797, 0.0711, 0.1564], ["Si", 0.3464, 0.4135, 0.6603], ["O", 0.2876, 0.0827, 0.9966], ["O", 0.044, 0.1635, 0.0707], ["N", 0.1948, 0.0802, 0.1996], ["O", 0.4367, 0.3303, 0.7305], ["N", 0.015, 0.0291, 0.3354], ["O", 0.4585, 0.1882, 0.9379], ["Hf", 0.6184, 0.9937, 0.0836], ["N", 0.6329, 0.1445, 0.6809], ["O", 0.2676, 0.3455, 0.1305], ["O", 0.6478, 0.8086, 0.8205], ["O", 0.8188, 0.8885, 0.3764], ["O", 0.5938, 0.5258, 0.3785], ["Hf", 0.2962, 0.7078, 0.0694], ["Si", 0.1355, 0.7112, 0.8295], ["Si", 0.1328, 0.8873, 0.6418], ["Si", 0.0268, 0.382, 0.2486], ["O", 0.5358, 0.4271, 0.9177], ["O", 0.2816, 0.8765, 0.1008], ["Hf", 0.5254, 0.1053, 0.3345], ["Si", 0.2106, 0.9928, 0.0818], ["O", 0.3603, 0.0622, 0.7717], ["Hf", 0.8766, 0.6431, 0.8616], ["O", 0.3702, 0.7379, 0.5385], ["Hf", 0.6892, 0.2553, 0.54], ["O", 0.1673, 0.753, 0.6919], ["O", 0.4882, 0.9809, 0.6], ["O", 0.5943, 0.7873, 0.3449], ["Hf", 0.5029, 0.787, 0.9016], ["O", 0.7522, 0.7343, 0.215], ["O", 0.5898, 0.2838, 0.4022], ["Hf", 0.0232, 0.8609, 0.366], ["O", 0.9073, 0.4573, 0.8531], ["N", 0.2607, 0.7074, 0.895], ["O", 0.7868, 0.6771, 0.4368], ["O", 0.8504, 0.2179, 0.4499], ["O", 0.1792, 0.1556, 0.4975], ["O", 0.7113, 0.3372, 0.8102], ["O", 0.5292, 0.3214, 0.1217], ["Si", 0.0179, 0.2909, 0.0153], ["O", 0.6968, 0.8986, 0.6217], ["O", 0.7186, 0.5753, 0.8463], ["O", 0.4817, 0.9631, 0.9413], ["Si", 0.1532, 0.2768, 0.5574], ["Si", 0.0413, 0.1255, 0.2188], ["Hf", 0.5611, 0.695, 0.1824], ["O", 0.8871, 0.1258, 0.195], ["O", 0.6487, 0.6595, 0.6377], ["O", 0.363, 0.4806, 0.2868], ["Si", 0.9154, 0.3463, 0.448], ["O", 0.0452, 0.3491, 0.4968], ["N", 0.6647, 0.0785, 0.4668], ["O", 0.2198, 0.5687, 0.1213], ["Si", 0.5968, 0.4229, 0.044]]}, "structure_after_r2scan": {"lattice_angstrom": [[11.412, 0.235, -0.17], [0.235, 11.593, -0.259], [-0.17, -0.259, 11.617]], "sites_fractional": [["Si", 0.7412, 0.7746, 0.3484], ["O", 0.58, 0.5299, 0.1652], ["O", 0.0667, 0.2436, 0.2789], ["Si", 0.8078, 0.3738, 0.9217], ["Hf", 0.5922, 0.2226, 0.8303], ["Si", 0.3759, 0.9632, 0.6791], ["O", 0.9709, 0.8043, 0.1944], ["Si", 0.033, 0.9222, 0.8683], ["Hf", 0.5075, 0.4108, 0.2997], ["O", 0.7346, 0.4184, 0.0362], ["Hf", 0.5752, 0.4965, 0.7747], ["O", 0.1161, 0.3068, 0.9421], ["O", 0.4038, 0.7299, 0.229], ["Hf", 0.8572, 0.0889, 0.014], ["Hf", 0.3847, 0.8181, 0.3828], ["Hf", 0.7005, 0.5604, 0.516], ["O", 0.3949, 0.512, 0.6589], ["O", 0.4102, 0.2502, 0.2866], ["Hf", 0.357, 0.6833, 0.6845], ["O", 0.9094, 0.4034, 0.3281], ["O", 0.0932, 0.9507, 0.7492], ["O", 0.2573, 0.9367, 0.6023], ["N", 0.21, 0.8599, 0.3614], ["Si", 0.8509, 0.7995, 0.1184], ["O", 0.1263, 0.464, 0.2841], ["O", 0.7976, 0.9296, 0.0844], ["Hf", 0.0867, 0.3982, 0.8094], ["O", 0.6287, 0.4299, 0.6177], ["O", 0.8544, 0.7138, 0.0056], ["O", 0.1101, 0.9525, 0.9825], ["O", 0.4961, 0.6555, 0.7915], ["O", 0.0837, 0.2739, 0.6918], ["N", 0.8818, 0.2506, 0.9483], ["O", 0.2758, 0.3277, 0.5873], ["Si", 0.7128, 0.7909, 0.6918], ["Si", 0.6285, 0.0283, 0.5966], ["O", 0.8433, 0.735, 0.7156], ["O", 0.468, 0.6763, 0.0166], ["O", 0.0522, 0.5798, 0.7885], ["O", 0.9909, 0.379, 0.1171], ["Hf", 0.227, 0.0358, 0.3711], ["O", 0.5901, 0.8366, 0.0643], ["O", 0.2531, 0.4194, 0.7949], ["N", 0.4044, 0.9964, 0.3769], ["Si", 0.2422, 0.4766, 0.2076], ["Si", 0.3866, 0.079, 0.9048], ["O", 0.9091, 0.9874, 0.8832], ["O", 0.8219, 0.4164, 0.5327], ["O", 0.672, 0.0572, 0.2424], ["O", 0.0281, 0.7799, 0.8623], ["Hf", 0.816, 0.0612, 0.3523], ["O", 0.4003, 0.8502, 0.7563], ["O", 0.0371, 0.8659, 0.5331], ["Hf", 0.3794, 0.2286, 0.1153], ["O", 0.682, 0.1183, 0.9706], ["O", 0.4741, 0.0794, 0.1547], ["Si", 0.346, 0.3891, 0.6955], ["O", 0.2847, 0.0899, 0.0002], ["O", 0.031, 0.148, 0.0707], ["N", 0.1833, 0.059, 0.197], ["O", 0.4674, 0.3251, 0.7436], ["N", 0.0119, 0.0276, 0.3385], ["O", 0.4477, 0.2002, 0.9388], ["Hf", 0.6139, 0.0044, 0.08], ["N", 0.6471, 0.1507, 0.6833], ["O", 0.2665, 0.3594, 0.1274], ["O", 0.6573, 0.8233, 0.8182], ["O", 0.8212, 0.8869, 0.3736], ["O", 0.5863, 0.5286, 0.3978], ["Hf", 0.3006, 0.7027, 0.048], ["Si", 0.1333, 0.693, 0.8086], ["Si", 0.1328, 0.8784, 0.6328], ["Si", 0.0253, 0.3748, 0.2522], ["O", 0.5289, 0.4453, 0.9358], ["O", 0.299, 0.8743, 0.0717], ["Hf", 0.5227, 0.1124, 0.3355], ["Si", 0.2157, 0.9893, 0.0719], ["O", 0.3459, 0.0712, 0.7713], ["Hf", 0.8736, 0.6388, 0.8522], ["O", 0.3858, 0.7357, 0.5317], ["Hf", 0.69, 0.2664, 0.5456], ["O", 0.1691, 0.7432, 0.678], ["O", 0.4898, 0.9898, 0.6097], ["O", 0.5978, 0.7899, 0.3399], ["Hf", 0.514, 0.7987, 0.8958], ["O", 0.7549, 0.7408, 0.2055], ["O", 0.5885, 0.2889, 0.4073], ["Hf", 0.0319, 0.8591, 0.356], ["O", 0.9095, 0.4571, 0.8775], ["N", 0.2622, 0.6847, 0.8745], ["O", 0.7906, 0.6696, 0.4227], ["O", 0.8489, 0.2194, 0.4518], ["O", 0.1772, 0.1451, 0.5039], ["O", 0.7059, 0.3461, 0.8223], ["O", 0.5339, 0.3299, 0.1283], ["Si", 0.0099, 0.2762, 0.0194], ["O", 0.7079, 0.9113, 0.624], ["O", 0.718, 0.5748, 0.8296], ["O", 0.4859, 0.9796, 0.9313], ["Si", 0.1486, 0.2659, 0.5679], ["Si", 0.0357, 0.1156, 0.2204], ["Hf", 0.5626, 0.7071, 0.1726], ["O", 0.8813, 0.1219, 0.1972], ["O", 0.6424, 0.6907, 0.6175], ["O", 0.3551, 0.4914, 0.2943], ["Si", 0.9156, 0.3445, 0.4523], ["O", 0.0507, 0.3448, 0.4953], ["N", 0.6621, 0.0825, 0.4681], ["O", 0.2197, 0.5843, 0.1262], ["Si", 0.5945, 0.4337, 0.0579]]}, "run_times": ["r²SCAN and HSE06 on the channel's crystal in our DFT code (4 atoms): 11 s on 16 vCPUs (Intel Xeon).", "melt, quench and vibrations of the glass with PET-MAD, 6 runs (110 atoms): 925 to 1,493 s each on 4 vCPUs (Intel Xeon).", "r²SCAN relaxation of the glass in our DFT code, 6 runs (110 atoms): 160 to 501 s each on 16 vCPUs (AMD EPYC).", "levels of the glass in our DFT code, once with HSE06 and twice with dielectric-dependent PBE0, 6 runs (110 atoms): 530 to 707 s each on 16 vCPUs (AMD EPYC, Intel Xeon).", "melt and quench of the insulator on the channel with PET-MAD, 10 runs (287 atoms): 1,069 to 3,709 s each on 16 vCPUs (AMD EPYC, Intel Xeon).", "r²SCAN relaxation of the stack in our DFT code, 10 runs (377 atoms): 346 to 1,302 s each on 16 vCPUs (AMD EPYC, Intel Xeon)."]}